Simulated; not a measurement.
{"formula": "BaIr4In2Ge4", "space_group": "I-42m", "property": "electric field gradients and quadrupole couplings", "method": {"name": "r²SCAN", "program": "dft", "known_error": "These runs use's own PAW data, which differ from the ground state's."}, "notes": ["The gradients are for atoms at rest. Vzz is the tensor's principal value of largest size. A coupling is the size of eQVzz/h, for the isotope's tabulated quadrupole moment Q (Stone, IAEA, INDC(NDS)-0833, 2021).", "Spin–orbit coupling is left out, which can move the gradients at and beside Ir and In. In our tests it moved some heavy elements' by next to nothing, and Bi's in Bi₂Se₃ by over half.", "The remaining notes are on the crystal's structure and ground state.", "In an intermetallic compound, boride, carbide or silicide of a transition metal, the gap in r²SCAN can be too wide as well as too narrow."], "values": {"sites": {"Ba": {"Vzz_1e21_V_per_m2": 0.61, "asymmetry": 0.0, "isotope": "137Ba", "quadrupole_coupling_size_MHz": 3.47, "highest_NQR_line_MHz": 1.74}, "Ir": {"Vzz_1e21_V_per_m2": -16.1, "asymmetry": 0.16, "Vzz_axis": "at 14° to its shortest bond (to Ge)", "isotope": "191Ir", "quadrupole_coupling_size_MHz": 317, "highest_NQR_line_MHz": 159}, "In": {"Vzz_1e21_V_per_m2": -21.9, "asymmetry": 0.48, "isotope": "115In", "quadrupole_coupling_size_MHz": 408, "highest_NQR_line_MHz": 66.7}, "Ge": {"Vzz_1e21_V_per_m2": -18.7, "asymmetry": 0.18, "isotope": "73Ge", "quadrupole_coupling_size_MHz": 88.7, "highest_NQR_line_MHz": 14.7}}}, "structure": {"cell": {"a": 7.023, "c": 8.747}, "sites": [["Ba", "2a", 0, 0, 0], ["Ir", "8i", 0.155, 0.155, 0.3953], ["In", "4c", 0, 0.5, 0], ["Ge", "8i", 0.1849, 0.1849, 0.6906]], "relaxed_in": "r²SCAN", "starting_structure": "a calculated one, made by putting other elements into a structure from the Materials Project or the Crystallography Open Database and relaxing it with the learned potential PET-OMat"}, "ground_state": {"method": "r²SCAN", "program": "dft", "energy_above_hull_meV_per_atom": 0, "magnetic_order": "none"}, "notes_on_the_results": {"notes": ["By Löwdin's projections in the DFT code, Ir's d orbitals hold 8.08 electrons, and dxy + dx²−y² − (dxz + dyz)/2 − dz² is 0.00, with z along the axis of Vzz. These counts move charge from anions to cations, so they compare only between sites with like neighbours, and to about 0.03 electron. A positive imbalance makes Vzz more positive, but uneven p orbitals, which aren't counted, often outweigh it.", "The gradient at Ir is less sure than the known error says."]}, "run_times": {"this_property": ["r²SCAN single point with electric field gradients (11 atoms, 192 k-points): 22 s on 4 vCPUs (Intel Xeon).", "r²SCAN single point (11 atoms, 192 k-points): 23 s on 4 vCPUs (AMD EPYC).", "Together these used 3.0 vCPU-minutes."]}}